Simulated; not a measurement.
{"formula": "Sr3AlAs3", "space_group": "Cmce", "property": "point defect", "of": {"defect": "interstitial As"}, "method": {"name": "HSE06 supercell at one k-point, with the atoms held where r²SCAN+rVV10 left them after a search in PBEsol, and corrected for its size", "program": "VASP 6.6.1, with our DFT code for the band gap and the permittivities, and pydefect 0.10.1 for the correction"}, "notes": ["Charges from +3 to −3 were calculated, in a supercell of 56 atoms whose images lie 10.1 Å apart. There, at one mean-value k-point, away from Γ, VASP relaxed 24 defect structures with PBEsol, and then, with r²SCAN+rVV10, the best at each charge that the defect held. A relaxation stops, often at its first step in the second functional, once it is predicted to gain under 4 meV more in the first or 8 meV in the second, and that gain is counted. One that runs out of steps may have up to 50 meV left. The size correction (after Kumagai and Oba) uses a static permittivity of 14.7 to 16.5 by axis.", "Each charge's spin was chosen at a k-point that splits degenerate levels, and in PBEsol unless another came close there, so a higher one may be the true one. Only its likeliest places were calculated, so a lower one may have been missed. Only the nearest neighbours are listed, so longer bonds may be left out.", "The remaining notes are on the crystal's structure and ground state.", "The gap in r²SCAN+rVV10 is typically 20 to 30% too narrow, by our tests."], "caution": "Some of these results are doubtful; see the notes after them.", "values": {"host_band_gap_eV": 1.58, "stable_charges": null, "transition_levels": [{"charges": "+3/+2", "above_valence_band_eV": 0.06, "below_conduction_band_eV": 1.52}, {"charges": "+2/+1", "above_valence_band_eV": 0.11, "below_conduction_band_eV": 1.47}, {"charges": "+1/-1", "above_valence_band_eV": null, "below_conduction_band_eV": null}]}, "structure": {"cell": {"a": 19.129, "b": 6.564, "c": 12.688}, "sites": [["Sr", "8f", 0, 0.174, 0.1512], ["Sr", "16g", 0.1769, 0.1877, 0.8687], ["Al", "8d", 0.4153, 0, 0], ["As", "8f", 0, 0.2096, 0.3976], ["As", "16g", 0.1586, 0.2042, 0.6201]], "relaxed_in": "r²SCAN+rVV10", "starting_structure": "a measured one from the Crystallography Open Database"}, "ground_state": {"method": "r²SCAN+rVV10", "program": "our DFT code", "energy_above_hull_meV_per_atom": 0, "magnetic_order": "none"}, "notes_on_the_results": {"notes": ["VASP then ran HSE06 on four of the defect's structures and on the perfect cell, with the atoms held. Those are the states that were stable in r²SCAN or might become so, and the hybrid hasn't tested any other charge. The valence-band top is the perfect cell's highest level, moved by r²SCAN's step from its k-point to the true top, and the gap of 1.6 eV is HSE06's by our DFT code.", "As the Fermi level rises through the gap, the defect's charge seems to go from +3 to +2, then +1, then −1. (+3/+2) lies 0.06 eV above the valence-band top and 1.52 eV below the conduction-band bottom. (+2/+1) lies 0.11 eV above the valence-band top and 1.47 eV below the conduction-band bottom. (+1/−1) isn't settled: at a charge of 0, its electron might trap itself in so polar a crystal, and no distortion that would trap it was calculated. Whatever that state's energy, the charges +1 and −1 cross 0.81 eV above the valence-band top and 0.77 eV below the conduction-band bottom, so the donor level is at least that deep. The charge of −1 may not be stable at all, since the state at a charge of 0 may lie lower.", "Counting from the valence-band top, the study from r²SCAN+rVV10's energies, in the same gap, has (+2/+1) at 0.12 eV; (+1/−1) unsettled at 0.79 eV. Not all of that study's levels are settled.", "At a charge of −1, it has 1 Al at 2.31 Å, 1 As at 2.45 Å and 3 Sr at 2.88 to 2.95 Å, and one As atom has moved 0.8 Å away from it. At a charge of +1, it has 3 As at 2.56 to 2.79 Å, 1 Al at 2.81 Å and 2 Sr at 2.93 Å, and one Sr atom has moved 0.7 Å away from it. At a charge of +2, with one unpaired electron and 72% of the atoms' spin on four As, it has 3 As at 2.50 to 2.71 Å, 2 Sr at 2.89 to 3.00 Å and 1 Al at 3.00 Å. At a charge of +3, it has 3 As at 2.43 to 2.60 Å and 1 Sr at 2.88 Å.", "That near the valence-band top, and at so high a charge, (+3/+2) and (+2/+1) may not lie in the gap at all, given the error of the correction for the cell's size. The search stops at a charge of +3, though the defect has more electrons to lose. So a level may be missing where the Fermi level is low.", "The charge +2 is stable by only 0.03 eV, which is within this method's error, so it may not be stable at all.", "The remaining notes are on the crystal's structure and ground state.", "Learned potentials relaxed some other structures of this formula and put them higher, and DFT didn't calculate them, so one may still be lower."], "on_the_method": {"known_error": "This sort of defect wasn't checked systematically, but donors' levels deeper than 0.1 eV were 0.3 eV from measured ones on average, and anion vacancies' 0.5 eV."}}, "run_times": {"this_property": ["Our DFT code, r²SCAN single point (28 atoms, 12 k-points): 18 s on 4 vCPUs (AMD EPYC).", "Our DFT code, r²SCAN single point (28 atoms, 48 k-points): 16 s on 16 vCPUs (AMD EPYC).", "Our DFT code, r²SCAN single point with band energies (28 atoms, 12 k-points, bands at 31 k-points): 17 s on 16 vCPUs (AMD EPYC).", "Our DFT code, r²SCAN single point with band energies (28 atoms, 12 k-points, bands at 4 k-points): 22 s on 4 vCPUs (AMD EPYC).", "Our DFT code, HSE06 single point (28 atoms, 12 k-points): 2.5 min on 32 vCPUs (AMD EPYC).", "Our DFT code, r²SCAN single point with band energies (28 atoms, 45 k-points, bands at 4 k-points): 46 s on 4 vCPUs (Intel Xeon 6975P-C).", "Our DFT code, r²SCAN DFPT Γ-point phonons, permittivity and Born charges with their ground state (28 atoms, 45 k-points, further k-points of its own for the field's response): 18 min on 16 vCPUs (AMD EPYC).", "pydefect, finite-size charge corrections, 35 runs: 2 to 6 s each on 4 vCPUs, summing to 87 s.", "Its runs, timed or not, include those on the perfect crystal, and the semilocal search for the defect's structures."]}}